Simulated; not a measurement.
{"formula": "LiSH·H2O", "space_group": "C2/m", "property": "effective masses", "method": {"name": "r²SCAN+rVV10 without spin–orbit coupling or phonons, as the bare bands' conductivity masses, averaged over each edge's carriers at 300 K", "program": "The DFT code and BoltzTraP2 26.3.1", "known_error": "We have no test on bands as narrow as its holes', whose masses depend strongly on the functional, and whose real carriers often hop as small polarons, while in our tests the electrons' masses of 12 semiconductors were 8% off HSE06's."}, "notes": ["A carrier's mass is the harmonic mean over directions.", "The distance to the next band is the least at one k-point, among the states within 0.1 eV of the edge.", "Coordinates of k are in the reciprocal axes of the conventional cell.", "The remaining notes are on the crystal's structure and ground state.", "The gap in r²SCAN+rVV10 is typically 20 to 30% too narrow, by our tests."], "structure": {"cell": {"a": 8.798, "b": 9.011, "c": 3.584, "beta": 105.17}, "sites": [["Li", "4g", 0, 0.1658, 0], ["O", "4h", 0, 0.2701, 0.5], ["H", "4i", 0.2757, 0, 0.8305], ["H", "8j", 0.0912, 0.3382, 0.584], ["S", "4i", 0.2306, 0, 0.1617]], "relaxed_in": "r²SCAN+rVV10", "starting_structure": "a calculated one, made by putting other elements into a structure from the Materials Project or the Crystallography Open Database and relaxing it with the learned potential PET-OMat"}, "values": {"electron_mass_mₑ": 0.51, "electron_masses_by_direction_mₑ": {"at 14° from the normal to the ab plane": 0.42, "along b": 0.51, "at 14° from a": 0.66}, "electron_density_of_states_mass_mₑ": 0.51, "effective_density_of_conduction_states_at_300_K_per_cm3": 9e+18, "conduction_bottom_at": "Γ", "distance_to_the_next_conduction_band_eV": 0.58, "hole_mass_mₑ": 4.8, "hole_masses_by_direction_mₑ": {"at 27° from c": 3.7, "at 18° from [101]": 5.2, "along b": 6.3}, "hole_density_of_states_mass_mₑ": 5.5, "effective_density_of_valence_states_at_300_K_per_cm3": 3.2e+20, "valence_top_at": "zone-boundary point k = (0, 0, 0.5)", "distance_to_the_next_valence_band_eV": 0.0}, "ground_state": {"method": "r²SCAN+rVV10", "program": "dft", "energy_above_hull_meV_per_atom": 0, "magnetic_order": "none"}, "run_times": {"this_property": ["r²SCAN+rVV10 single point with band energies, 5 runs (12 atoms, 81 k-points): from 4 s (bands at 260 k-points) to 13 s (bands at 300 k-points) on 16 vCPUs, summing to 36 s.", "BoltzTraP2, band interpolation and Boltzmann transport (12 atoms, 4 bands, 652 irreducible k-points): 9 s on 4 vCPUs (AMD EPYC).", "Together these used 10 vCPU-minutes."]}}